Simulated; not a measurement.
{"formula": "TlCl2", "space_group": "I4_1/a", "property": "infrared spectrum", "method": {"name": "r²SCAN+rVV10, from the harmonic vibrations at Γ and the Born charges, with the response to a field in r²SCAN", "program": "dft", "known_error": "In our tests of r²SCAN on 200 measured infrared and Raman lines of 41 crystals, half of the frequencies were within 1.6% and nine in ten within 7%, soft ones worst, but no intensity was compared with a measurement."}, "notes": ["By symmetry, the optical modes are 3Ag + 5Bg + 5Eg, seen in Raman spectra alone; 4Au + 4Eu, seen in infrared spectra alone; and 3Bu, seen in neither.", "Only a few kinds of bond are examined in naming a mode's motion, so it may also stretch others.", "The lines are at their harmonic, transverse frequencies. Stability away from Γ wasn't calculated. Intensities are areas, averaged over directions and for a mole of the formula as it's written. A relative one has the largest as 100, and is null where symmetry forbids the line. Brackets give the direction of the field that is absorbed. Only the main shares of the kinetic energy are given.", "The values leave out spin–orbit coupling.", "The remaining notes are on the crystal's structure and ground state.", "The gap of a halide in r²SCAN+rVV10 is typically 25 to 35% too narrow, by our tests."], "structure": {"origin_choice": 2, "cell": {"a": 6.975, "c": 15.058}, "sites": [["Tl", "4a", 0, 0.25, 0.125], ["Tl", "4b", 0, 0.25, 0.625], ["Cl", "16f", 0.1708, 0.0082, 0.2141]], "relaxed_in": "r²SCAN+rVV10", "starting_structure": "a calculated one from the Materials Project"}, "values": {"infrared_active_lines": 8, "strongest_line_cm-1": 267, "its_intensity_km_per_mol": 197, "total_intensity_km_per_mol": 424, "highest_polar_longitudinal_frequency_cm-1": 295, "lines": [{"frequency_cm-1": 25, "symmetry": "Bg", "relative_intensity": null, "raman_active": true, "kinetic_energy": "Tl 90%"}, {"frequency_cm-1": 29, "symmetry": "Eg", "relative_intensity": null, "raman_active": true, "kinetic_energy": "Tl 91%"}, {"frequency_cm-1": 37, "symmetry": "Eu (⊥ c)", "relative_intensity": 17, "raman_active": false, "kinetic_energy": "Cl 78%, Tl 22%"}, {"frequency_cm-1": 43, "symmetry": "Au (∥ c)", "relative_intensity": 0, "raman_active": false, "kinetic_energy": "Tl 92%"}, {"frequency_cm-1": 54, "symmetry": "Eg", "relative_intensity": null, "raman_active": true, "kinetic_energy": "Tl 80%, Cl 20%", "motion": "shifts TlCl₄ groups"}, {"frequency_cm-1": 55, "symmetry": "Au (∥ c)", "relative_intensity": 12, "raman_active": false, "kinetic_energy": "Cl 86%", "motion": "bends TlCl₄ groups"}, {"frequency_cm-1": 57, "symmetry": "Bg", "relative_intensity": null, "raman_active": true, "kinetic_energy": "Tl 82%, Cl 18%"}, {"frequency_cm-1": 61, "symmetry": "Eu (⊥ c)", "relative_intensity": 0, "raman_active": false, "kinetic_energy": "Tl 78%, Cl 22%"}, {"frequency_cm-1": 62, "symmetry": "Bu", "relative_intensity": null, "raman_active": false, "kinetic_energy": "Cl 100%", "motion": "turns TlCl₄ groups"}, {"frequency_cm-1": 73, "symmetry": "Ag", "relative_intensity": null, "raman_active": true, "kinetic_energy": "Cl 100%", "motion": "turns TlCl₄ groups"}, {"frequency_cm-1": 91, "symmetry": "Eg", "relative_intensity": null, "raman_active": true, "kinetic_energy": "Cl 89%", "motion": "turns TlCl₄ groups"}, {"frequency_cm-1": 97, "symmetry": "Ag", "relative_intensity": null, "raman_active": true, "kinetic_energy": "Cl 100%", "motion": "bends TlCl₄ groups"}, {"frequency_cm-1": 97, "symmetry": "Bg", "relative_intensity": null, "raman_active": true, "kinetic_energy": "Cl 94%", "motion": "bends TlCl₄ groups"}, {"frequency_cm-1": 97, "symmetry": "Eu (⊥ c)", "relative_intensity": 31, "raman_active": false, "kinetic_energy": "Cl 90%"}, {"frequency_cm-1": 118, "symmetry": "Eg", "relative_intensity": null, "raman_active": true, "kinetic_energy": "Cl 97%", "motion": "bends TlCl₄ groups"}, {"frequency_cm-1": 118, "symmetry": "Au (∥ c)", "relative_intensity": 19, "raman_active": false, "kinetic_energy": "Cl 91%", "motion": "bends TlCl₄ groups"}, {"frequency_cm-1": 126, "symmetry": "Bg", "relative_intensity": null, "raman_active": true, "kinetic_energy": "Cl 94%", "motion": "bends TlCl₄ groups"}, {"frequency_cm-1": 130, "symmetry": "Bu", "relative_intensity": null, "raman_active": false, "kinetic_energy": "Cl 100%", "motion": "bends TlCl₄ groups"}, {"frequency_cm-1": 259, "symmetry": "Bg", "relative_intensity": null, "raman_active": true, "kinetic_energy": "Cl 85%, Tl 15%", "motion": "stretches Tl–Cl antisymmetrically"}, {"frequency_cm-1": 262, "symmetry": "Au (∥ c)", "relative_intensity": 37, "raman_active": false, "kinetic_energy": "Cl 89%", "motion": "stretches Tl–Cl antisymmetrically"}, {"frequency_cm-1": 267, "symmetry": "Eu (⊥ c)", "relative_intensity": 100, "raman_active": false, "kinetic_energy": "Cl 84%, Tl 16%", "motion": "stretches Tl–Cl antisymmetrically"}, {"frequency_cm-1": 272, "symmetry": "Eg", "relative_intensity": null, "raman_active": true, "kinetic_energy": "Cl 86%", "motion": "stretches Tl–Cl antisymmetrically"}, {"frequency_cm-1": 277, "symmetry": "Ag", "relative_intensity": null, "raman_active": true, "kinetic_energy": "Cl 100%", "motion": "stretches Tl–Cl symmetrically"}, {"frequency_cm-1": 281, "symmetry": "Bu", "relative_intensity": null, "raman_active": false, "kinetic_energy": "Cl 100%", "motion": "stretches Tl–Cl symmetrically"}]}, "ground_state": {"method": "r²SCAN+rVV10", "program": "dft", "energy_above_hull_meV_per_atom": 12, "magnetic_order": "none"}, "notes_on_the_results": {"notes": ["The Born charges, as means over directions and each element's atoms, are 2.53 for Tl and −1.26 for Cl. A line's dipole needn't follow from the mean Born charges, since their principal values run from 1.88 to 3.14 for Tl and from −2.12 to −0.66 for Cl."]}, "run_times": {"this_property": ["r²SCAN+rVV10 finite-difference Γ-point phonons with their ground state (12 atoms, 4×4×4 k-mesh): 47 s on 16 vCPUs (AMD EPYC).", "r²SCAN DFPT permittivity and Born charges with their ground state (12 atoms, 4×4×4 k-mesh, further k-points of its own for the field's response): 9 s on 16 vCPUs (AMD EPYC).", "Together these used 15 vCPU-minutes."]}}